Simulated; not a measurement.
{"formula": "BaIr2Zn3", "space_group": "Cmcm", "property": "Mössbauer parameters", "of": {"nucleus": "193Ir"}, "method": {"name": "r²SCAN", "program": "dft", "known_error": "These runs use's own PAW data, which differ from the ground state's."}, "notes": ["Spin–orbit coupling is left out, which can move the gradients at and beside Ir. In our tests it moved some heavy elements' by next to nothing, and Bi's in Bi₂Se₃ by over half."], "structure": {"cell": {"a": 10.268, "b": 8.053, "c": 5.639}, "sites": [["Ba", "4c", 0, 0.159, 0.25], ["Ir", "8e", 0.2978, 0, 0], ["Zn", "4c", 0, 0.5598, 0.25], ["Zn", "8g", 0.2033, 0.7676, 0.25]], "relaxed_in": "r²SCAN", "starting_structure": "a calculated one from the Alexandria database"}, "values": {"sites": {"Ir": {"isomer_shift_mm_per_s": 0.0, "quadrupole_splitting_mm_per_s": -5.91, "Vzz_1e21_V_per_m2": -37.7, "asymmetry": 0.33, "Vzz_axis": "along c (towards a neighbouring Ir)"}}}, "ground_state": {"method": "r²SCAN", "program": "dft", "energy_above_hull_meV_per_atom": 8, "magnetic_order": "none"}, "notes_on_the_results": {"notes": ["The parameters are for atoms at rest. Velocities are for the γ ray of 73 keV. The splitting has the sign of eQVzz, for the ground level's tabulated quadrupole moment Q of +751 mb (Stone, IAEA, INDC(NDS)-0833, 2021).", "By Löwdin's projections in the DFT code, Ir's d orbitals hold 8.45 electrons, and dxy + dx²−y² − (dxz + dyz)/2 − dz² is +0.18, with z along the axis of Vzz. These counts move charge from anions to cations, so they compare only between sites with like neighbours, and to about 0.03 electron. A positive imbalance makes Vzz more positive, but uneven p orbitals, which aren't counted, often outweigh it.", "The isomer shift is against Ir metal, from the density at the nucleus by a straight line that is fitted to the measured shifts of 7 sites. So few sites make the known error itself unsure, and five of them are complex ions, which we calculated in salts of our own choice."]}, "run_times": {"this_property": ["r²SCAN single point with electric field gradients (12 atoms, 768 k-points): 1.9 min on 4 vCPUs (Intel Xeon).", "r²SCAN single point with electric field gradients on a coarser k-mesh as a check (12 atoms, 360 k-points): 32 s on 4 vCPUs (Intel Xeon).", "r²SCAN single point (12 atoms, 360 k-points): 52 s on 4 vCPUs (AMD EPYC).", "Together these used 13 vCPU-minutes."]}}